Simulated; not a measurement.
{"formula": "Y3Si3O10F", "space_group": "P2_1/c", "property": "elastic stiffness", "method": {"name": "r²SCAN, from the stresses under strains of about 1% with the atoms relaxed, at 0 K", "program": "dft", "known_error": "In our tests of r²SCAN on semiconductors and insulators without moments, the bulk modulus was typically 6% from the measured one (167 crystals), and the shear modulus 4%, mostly too high (57)."}, "notes": ["The constants are the independent ones, in Voigt's notation, with x along a and y in the plane of a and b.", "The first three moduli are a polycrystal's, as Hill's means of Reuss's and Voigt's bounds, and they give the sound speeds and the Debye temperature. The hydrostatic bulk modulus is a single crystal's, in the limit of zero pressure. The minimum conductivity is Cahill's estimate of what vibrations alone would carry in the same solid fully disordered, at high temperature, and isn't the crystal's.", "An elastically stable crystal can still have unstable vibrations.", "The remaining notes are on the crystal's structure and ground state.", "The gap in r²SCAN is typically 20 to 30% too narrow, by our tests."], "values": {"bulk_modulus_GPa": 130, "shear_modulus_GPa": 60.5, "young_modulus_GPa": 157, "poisson_ratio": 0.3, "elastically_stable": true, "elastic_constants_GPa": {"C11": 209, "C12": 82.3, "C13": 117, "C22": 204, "C23": 76.8, "C33": 210, "C44": 54.8, "C55": 89.8, "C66": 57.8, "C15": -4.1, "C25": -13.2, "C35": 11.9, "C46": -16.1}, "density_g_per_cm3": 4.18, "hydrostatic_bulk_modulus_GPa": 129, "bulk_modulus_bounds_GPa": [129, 131], "shear_modulus_bounds_GPa": [57.5, 63.6], "universal_anisotropy_index": 0.54, "bulk_over_shear_modulus": 2.15, "young_moduli_along_x_y_z_GPa": [135, 162, 136], "linear_compressibilities_along_x_y_z_per_TPa": [2.23, 3.14, 2.36], "longitudinal_sound_speed_km_per_s": 7.1, "transverse_sound_speed_km_per_s": 3.81, "mean_sound_speed_km_per_s": 4.25, "debye_temperature_K": 547, "minimum_lattice_thermal_conductivity_W_per_m_K": 1.5}, "structure": {"cell": {"a": 7.331, "b": 11.161, "c": 11.934, "beta": 120.31}, "sites": [["Y", "4e", 0.0942, 0.2293, 0.1887], ["Y", "4e", 0.2444, 0.0318, 0.9817], ["Y", "4e", 0.3051, 0.098, 0.5039], ["Si", "4e", 0.2143, 0.5378, 0.2083], ["Si", "4e", 0.2165, 0.5862, 0.7407], ["Si", "4e", 0.3781, 0.7452, 0.1112], ["O", "4e", 0.0064, 0.6045, 0.1924], ["O", "4e", 0.011, 0.144, 0.8032], ["O", "4e", 0.1513, 0.0246, 0.1379], ["O", "4e", 0.1546, 0.0885, 0.6295], ["O", "4e", 0.2139, 0.6807, 0.4835], ["O", "4e", 0.3035, 0.6093, 0.1234], ["O", "4e", 0.3501, 0.55, 0.8918], ["O", "4e", 0.3875, 0.6772, 0.7317], ["O", "4e", 0.3957, 0.5218, 0.361], ["O", "4e", 0.3965, 0.2274, 0.3798], ["F", "4e", 0.2554, 0.2153, 0.0602]], "relaxed_in": "r²SCAN", "starting_structure": "a measured one from the Crystallography Open Database"}, "ground_state": {"method": "r²SCAN", "program": "dft", "energy_above_hull_meV_per_atom": 0, "magnetic_order": "none"}, "run_times": {"this_property": ["r²SCAN relaxation in a fixed cell for the elastic constants, 9 runs (68 atoms, 24 k-points): from 24 s (2 steps) to 60 s (5 steps) on 16 vCPUs (AMD EPYC), summing to 7.2 min."]}}